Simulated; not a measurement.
{"formula": "HfTiN2", "space_group": "P4/mmm", "property": "core-level shift in X-ray photoemission", "of": {"line": "Ti 2p", "reference": "titanium, in space group 194"}, "method": {"name": "r²SCAN without spin–orbit coupling, with a core electron lifted to the Fermi level on one atom in a supercell of 32 atoms, and the valence electrons relaxed (ΔSCF). Our own script subtracts the reference crystal's result", "program": "VASP 6.6.1", "known_error": "In our tests on 43 lines of metals it missed the measured shifts by 0.3 eV on average, and Pd's and Pt's in intermetallics were about 0.6 too high."}, "notes": ["A positive shift is a higher binding energy than the reference's. The initial-state part is from the level's depth in the ground state, and the screening part is positive where the hole is screened less well than in the reference. Satellites, vibrations and surfaces are left out.", "The level's depth is from the crystal's own cell, and the screening part from two runs of the supercell with the same settings, with the hole and without. There the hole's atom is a species of its own, and the others may have softer PAW files.", "The reference was calculated at its measured structure."], "structure": {"cell": {"a": 3.116, "c": 4.395}, "sites": [["Hf", "1a", 0, 0, 0], ["Ti", "1d", 0.5, 0.5, 0.5], ["N", "1b", 0, 0, 0.5], ["N", "1c", 0.5, 0.5, 0]], "relaxed_in": "r²SCAN", "starting_structure": "an ordered model of a disordered alloy, made by putting other elements into a structure from the Materials Project or the Crystallography Open Database and relaxing it with the learned potential PET-OMat"}, "values": {"binding_energy_from_the_fermi_level_eV": 454.67, "binding_energy_shift_eV": 0.87, "initial_state_part_eV": 1.23, "screening_part_eV": -0.35, "counted_from": "the Fermi level", "reference_counted_from": "the Fermi level"}, "ground_state": {"method": "r²SCAN", "program": "our DFT code", "energy_above_hull_meV_per_atom": 46, "magnetic_order": "none"}, "notes_on_the_results": {"notes": ["The remaining notes are on the crystal's structure and ground state.", "Another structure of this formula, one from Alexandria in space group I4_1/amd, lies 6 meV per atom below the crystal."]}, "run_times": {"this_property": ["VASP, r²SCAN ground state with its core levels, 2 runs: 37 s (2 atoms, 6,776 k-points) and 58 s (4 atoms, 4,840 k-points) on 16 vCPUs (AMD EPYC).", "VASP, r²SCAN ΔSCF core-level binding energy from a ground state and a core-hole run, 2 runs (4×4×4 k-mesh): 4.6 min (32 atoms) and 8.3 min (36 atoms) on 16 vCPUs (AMD EPYC).", "Together these used 3.9 vCPU-hours.", "Its runs, timed or not, include those on its reference."]}}